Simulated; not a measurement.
{"formula": "Sc3SBr7", "space_group": "P3m1", "property": "one free layer's structure and bands, and the energy to peel it off the crystal", "method": {"name": "r²SCAN+rVV10, with HSE06 for the gap that is marked so", "program": "dft", "known_error": "In our tests its exfoliation energies lay within the wide scatter of measurements for three crystals and 35% under the one measurement for a fourth, the gaps of 11 monolayers were on average a fifth narrower than tunnelling spectra give on a substrate (which itself narrows them), and the ionisation energies of three dichalcogenides were within 0.15 eV of the usual values on a substrate, so that with the narrow gaps their affinities came out 0.4 to 0.6 eV too large, while wide-gap BN's ionisation energy was 1.5 eV too small. Those tests were all without HSE06."}, "notes": ["The layer is polar, so its ionisation energies and affinities are for its lower face and then its upper one, by the heights in its structure.", "The layer's values leave out spin–orbit coupling.", "The shortest contact between the crystal's layers is Br–Br.", "The layer was relaxed with about 14 Å of vacuum between its images, keeping its symmetry, and wasn't tested for distortions or unstable vibrations. Its cell is converged to about 0.3% by its stress, with any steps made between relaxations in fixed cells.", "The space group and the ground state are the bulk crystal's, as are the sizes of the errors in the later notes, though their warnings about the method hold for the layer too.", "The remaining notes are on the crystal's structure and ground state.", "The gap of a halide in r²SCAN+rVV10 is typically 25 to 35% too narrow, by our tests."], "caution": "Some of these results are doubtful; see the notes after them.", "structure": {"free_layer": {"layer_group_in_its_standard_setting": "p3m1", "cell": {"a": 7.602, "b": 7.602, "gamma": 120.0}, "columns": ["element", "x", "y", "height_Å"], "atoms": [["Sc", 0.3186, 0.1593, 0.082], ["Sc", 0.8407, 0.1593, 0.082], ["Sc", 0.8407, 0.6814, 0.082], ["S", 0.0, 0.0, 1.402], ["Br", 0.6667, 0.3333, -1.521], ["Br", 0.1642, 0.3284, -1.5], ["Br", 0.1642, 0.8358, -1.5], ["Br", 0.6716, 0.8358, -1.5], ["Br", 0.5033, 0.0067, 1.521], ["Br", 0.5033, 0.4966, 1.521], ["Br", 0.9933, 0.4966, 1.521]], "relaxed_in": "r²SCAN+rVV10"}, "bulk_crystal": {"cell": {"a": 7.602, "c": 6.181}, "sites": [["Sc", "3d", 0.1591, 0.8409, 0], ["S", "1a", 0, 0, 0.2143], ["Br", "1b", "1/3", "2/3", 0.7441], ["Br", "3d", 0.4973, 0.5027, 0.2332], ["Br", "3d", 0.8356, 0.1644, 0.7447]], "relaxed_in": "r²SCAN+rVV10", "starting_structure": "a calculated one, made by putting other elements into a structure from the Materials Project or the Crystallography Open Database and relaxing it with the learned potential PET-OMat"}}, "values": {"exfoliation_energy_meV_per_Å2": 12.9, "exfoliation_energy_meV_per_atom": 59, "layer_band_gap_eV": 2.91, "layer_gap_is_direct": true, "layer_valence_top_at": "Γ", "layer_conduction_bottom_at": "Γ", "layer_band_gap_hse06_eV": 3.78, "layer_ionisation_energy_eV": [7.28, 7.49], "layer_electron_affinity_eV": [4.37, 4.58], "layer_step_in_vacuum_level_eV": 0.21, "layer_magnetic_order": "none", "layer_thickness_between_outermost_nuclei_Å": 3.04, "layer_strain_when_freed_percent": 0.0, "layer_spacing_in_the_crystal_Å": 6.18, "shortest_contact_between_layers_Å": 3.83}, "ground_state": {"method": "r²SCAN+rVV10", "program": "dft", "energy_above_hull_meV_per_atom": 23, "magnetic_order": "none"}, "notes_on_the_results": {"notes": ["Where the edges lie is less sure than the gap, since other valleys may come close.", "In HSE06, by the DFT code, at the same positions and without spin–orbit coupling or a dipole correction, the layer's gap is 3.78 eV, direct or nearly so. The crystal's gap in HSE06 is 3.64 eV."]}, "run_times": {"this_property": ["r²SCAN+rVV10 single point, 8 runs (11 atoms): from 12 s to 24 s (both of those: 45 k-points) on 4 vCPUs (Intel Xeon), summing to 2.0 min.", "r²SCAN+rVV10 relaxation in a fixed cell, 2 runs (11 atoms, 9 k-points, cell with vacuum): 22 s (5 steps) and 33 s (4 steps) on 4 vCPUs (Intel Xeon).", "r²SCAN+rVV10 single point with band energies, 2 runs (11 atoms, 9 k-points, cell with vacuum): 20 s (bands at 6 k-points) and 26 s (bands at 14 k-points) on 4 vCPUs (Intel Xeon).", "HSE06 single point with band energies (11 atoms, 18 k-points, bands at 2 k-points, cell with vacuum): 31 s on 32 vCPUs (Intel Xeon).", "HSE06 single point with band energies (11 atoms, 36 k-points, bands at 1 k-point): 20 s on 16 vCPUs (Intel Xeon).", "Together these used 37 vCPU-minutes."]}}